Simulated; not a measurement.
{"series": "Pb on Bi's site in different crystals", "what_changes": "the host, in order of its band gap", "about": "These values are gathered from the members' own records, and the series may have further members that aren't given here. A pair of members is compared in the methods that have both. The methods disagree on it if two put it in opposite orders, each by more than any stated margin, and it's otherwise too close to tell if one is within that margin. Signs are counted likewise. A percentage is null where the mean size is within the margin. Agreement between methods doesn't show that they're right.", "quantities": [{"quantity": "the donor level, at which it stops being positive, in eV below the conduction-band bottom", "methods_and_checks": ["Each member is one guest atom in a supercell at one k-point, corrected for the cell's size, and usually by a larger cell in r²SCAN, which in narrow gaps has four. With VASP its structures were searched for in PBEsol and relaxed in r²SCAN, with rVV10 where that is named. The hybrids HSE06 and DD-RSH-CAM, in our DFT code, start mainly from those and from each other's, and r²SCAN's levels are set against HSE06's band edges, so the three aren't independent. Spin–orbit coupling is left out. Where an element has several sites, members may be on different ones. A value that isn't settled is left out, and the members' own records have further doubts. On 104 measured levels r²SCAN was 14% of the gap off on average, which passed our mark. It missed on 3d metals on a site and in Ge. On 105 measured levels HSE06 was 13% of the gap off on average, which passed our mark. It missed on 3d metals on a site, on interstitials and in Ge. On 98 measured levels DD-RSH-CAM was 16% of the gap off on average, which passed our mark. It missed on 3d metals on a site, on interstitials, in Ge, on single acceptors, on interstitial hydrogen and on 3d metals. The tests of the method as it's run here weren't blind: the calculation, and our rules for which values count, were refined after results on those cases had been seen, though nothing was fitted to them. In earlier blind tests against measurement, all three passed our mark on hydrogen and missed it on single donors, and r²SCAN passed it on 3d metals and missed it on single acceptors. A level in the gap is never negative, so the tally of signs says nothing here."], "members": [{"member": "BiSbTe3 (P2/m)", "note": "None was found in each method."}, {"member": "Bi2Se3 (R-3m)", "note": "It is (+1/−1) in HSE06. None was found in r²SCAN+rVV10 and DD-RSH-CAM.", "HSE06": 0.8}, {"member": "Bi2Te3 (R-3m)", "note": "None was found in each method."}, {"member": "SrBi2Ta2O9 (Cmc2_1)", "note": "It is (+1/−1) in each method.", "r²SCAN": 2.55, "HSE06": 2.55, "DD-RSH-CAM": 2.76}]}, {"quantity": "the acceptor level, at which it turns negative, in eV above the valence-band top", "methods_and_checks": ["Each member is one guest atom in a supercell at one k-point, corrected for the cell's size, and usually by a larger cell in r²SCAN, which in narrow gaps has four. With VASP its structures were searched for in PBEsol and relaxed in r²SCAN, with rVV10 where that is named. The hybrids HSE06 and DD-RSH-CAM, in our DFT code, start mainly from those and from each other's, and r²SCAN's levels are set against HSE06's band edges, so the three aren't independent. Spin–orbit coupling is left out. Where an element has several sites, members may be on different ones. A value that isn't settled is left out, and the members' own records have further doubts. On 104 measured levels r²SCAN was 14% of the gap off on average, which passed our mark. It missed on 3d metals on a site and in Ge. On 105 measured levels HSE06 was 13% of the gap off on average, which passed our mark. It missed on 3d metals on a site, on interstitials and in Ge. On 98 measured levels DD-RSH-CAM was 16% of the gap off on average, which passed our mark. It missed on 3d metals on a site, on interstitials, in Ge, on single acceptors, on interstitial hydrogen and on 3d metals. The tests of the method as it's run here weren't blind: the calculation, and our rules for which values count, were refined after results on those cases had been seen, though nothing was fitted to them. In earlier blind tests against measurement, all three passed our mark on hydrogen and missed it on single donors, and r²SCAN passed it on 3d metals and missed it on single acceptors. A level in the gap is never negative, so the tally of signs says nothing here."], "members": [{"member": "BiSbTe3 (P2/m)", "note": "A hydrogen-like model gives it in each method.", "r²SCAN+rVV10": 0.0, "HSE06": 0.0, "DD-RSH-CAM": 0.0}, {"member": "Bi2Se3 (R-3m)", "note": "It is (+1/−1) in HSE06. A hydrogen-like model gives it in r²SCAN+rVV10 and DD-RSH-CAM.", "r²SCAN+rVV10": 0.0, "HSE06": 0.03, "DD-RSH-CAM": 0.0}, {"member": "Bi2Te3 (R-3m)", "note": "A hydrogen-like model gives it in each method.", "r²SCAN+rVV10": 0.0, "HSE06": 0.0, "DD-RSH-CAM": 0.0}, {"member": "SrBi2Ta2O9 (Cmc2_1)", "note": "It is (+1/−1) in each method.", "r²SCAN": 1.22, "HSE06": 1.21, "DD-RSH-CAM": 1.68}], "agreement": {"margin": 0.05, "all methods": {"on_each_member's_sign": {"agree": 1, "disagree": 0, "too_close_to_tell": 3}, "on_each_pair's_order": {"agree": 3, "disagree": 0, "too_close_to_tell": 3}}, "DD-RSH-CAM against HSE06": {"on_each_member's_sign": {"agree": 1, "disagree": 0, "too_close_to_tell": 3}, "on_each_pair's_order": {"agree": 3, "disagree": 0, "too_close_to_tell": 3}, "mean_difference": 0.11, "mean_absolute_difference_as_percent_of_the_mean_size": 40.3, "mean_absolute_difference_in_changes_between_members_as_percent_of_their_mean_size": 41.0}, "r²SCAN+rVV10 against HSE06": {"on_each_member's_sign": {"agree": 0, "disagree": 0, "too_close_to_tell": 3}, "on_each_pair's_order": {"agree": 0, "disagree": 0, "too_close_to_tell": 3}, "mean_difference": -0.01, "mean_absolute_difference_as_percent_of_the_mean_size": null, "mean_absolute_difference_in_changes_between_members_as_percent_of_their_mean_size": null}}}, {"quantity": "formation energy from the elements at 0 K, with the Fermi level in mid-gap, in eV", "methods_and_checks": ["The guest comes from its element at 0 K, and any atom that it replaces returns to its own, so no compound limits their chemical potentials. The Fermi level is in the middle of HSE06's gap, and each method has its own lowest charge there. The elements have r²SCAN's structures and magnetic orders in each method, but for weak moments and moves worth under 0.05 eV, and any change that r²SCAN found in a larger supercell is added in each. Unless it's noted otherwise, the r²SCAN and rev-vdW-DF2 values are VASP's, shifted by our DFT code's difference from it on single points in r²SCAN. The HSE06 value comes from the same code and supercells as its levels, with no dispersion forces. The rev-vdW-DF2 value comes from single points in VASP on r²SCAN's structures and spins, at each charge within 0.5 eV of the lowest in r²SCAN. HSE06's and rev-vdW-DF2's formation energies haven't been checked against measurements."], "members": [{"member": "BiSbTe3 (P2/m)", "r²SCAN+rVV10": -0.32, "HSE06": -0.31, "rev-vdW-DF2": -0.2}, {"member": "Bi2Se3 (R-3m)", "r²SCAN+rVV10": -0.03, "HSE06": 0.04, "rev-vdW-DF2": 0.13}, {"member": "Bi2Te3 (R-3m)", "r²SCAN+rVV10": -0.19, "HSE06": -0.18, "rev-vdW-DF2": -0.07}, {"member": "SrBi2Ta2O9 (Cmc2_1)", "r²SCAN": 0.57, "HSE06": 0.68, "rev-vdW-DF2": 0.66}], "agreement": {"margin": 0.1, "all methods": {"on_each_member's_sign": {"agree": 2, "disagree": 0, "too_close_to_tell": 2}, "on_each_pair's_order": {"agree": 6, "disagree": 0}}, "rev-vdW-DF2 against HSE06": {"on_each_member's_sign": {"agree": 2, "disagree": 0, "too_close_to_tell": 2}, "on_each_pair's_order": {"agree": 6, "disagree": 0}, "mean_difference": 0.0725, "mean_absolute_difference_as_percent_of_the_mean_size": 27.3, "mean_absolute_difference_in_changes_between_members_as_percent_of_their_mean_size": 12.9}, "r²SCAN+rVV10 against HSE06": {"on_each_member's_sign": {"agree": 2, "disagree": 0, "too_close_to_tell": 1}, "on_each_pair's_order": {"agree": 3, "disagree": 0}, "mean_difference": -0.03, "mean_absolute_difference_as_percent_of_the_mean_size": 17.0, "mean_absolute_difference_in_changes_between_members_as_percent_of_their_mean_size": 17.1}}}]}